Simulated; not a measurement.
{"formula": "Ca2Mo3O8", "space_group": "P6_3mc", "property": "band gap and magnetic moments under pressure", "method": {"name": "r²SCAN+U (U = 2.7 eV on Mo), from cells of slightly less and more volume with the shape and atoms relaxed, at 0 K", "program": "dft", "known_error": "In our tests of r²SCAN on nine mostly stiff crystals without moments, the gap's dE/d ln V was on average 1.0 eV from the measured one and its dE/dP 7 meV per GPa, though a soft crystal's error per GPa can be many times that, and those tests say nothing of a magnet's slopes."}, "notes": ["The remaining notes are on the crystal's structure and ground state.", "The gap in r²SCAN+U may be too narrow, but a U on Mo or W can also open a gap in a crystal that is really a metal.", "r²SCAN+U can choose the wrong magnetic order, or give one to a crystal that really has none."], "caution": "Some of these results are doubtful; see the notes after them.", "values": {"gap_slope_with_pressure_meV_per_GPa": 5.5, "gap_slope_with_log_volume_eV": -0.62, "least_direct_gap_slope_with_log_volume_eV": -0.45, "log_moment_slope_with_log_volume": 0.16, "hydrostatic_bulk_modulus_GPa": 113}, "structure": {"cell": {"a": 6.361, "c": 10.209}, "sites": [["Ca", "2b", "1/3", "2/3", 0], ["Ca", "2b", "1/3", "2/3", 0.3851], ["Mo", "6c", 0.1645, 0.8355, 0.6684], ["O", "2a", 0, 0, 0.0657], ["O", "2b", "1/3", "2/3", 0.7774], ["O", "6c", 0.1623, 0.8377, 0.2522], ["O", "6c", 0.4732, 0.5268, 0.5577]], "relaxed_in": "r²SCAN+U (U = 2.7 eV on Mo)", "starting_structure": "a calculated one from the Alexandria database"}, "ground_state": {"method": "r²SCAN+U", "program": "dft", "energy_above_hull_meV_per_atom": 84, "band_gap_eV": 1.52, "magnetic_order": "antiferromagnetic"}, "notes_on_the_results": {"notes": ["With 2% less and more volume (steps of 0.02 in ln V), and the shape and atoms relaxed, in the same magnetic order, the pressure changes by +2.34 and −2.19 GPa, which is a bulk modulus of 113 GPa. Each 1% of volume changes a by 0.15% and c by 0.71%.", "The r²SCAN+U gap changes by +12 meV when squeezed and by −13 meV when stretched, so dE/d ln V is −0.62 eV and dE/dP is 5.5 meV per GPa.", "The least direct gap changes by +9 meV when squeezed and by −9 meV when stretched, so its dE/d ln V is −0.45 eV and its dE/dP is 4.0 meV per GPa.", "The integral of the spin density's size, which is 0.48 μB per atom, changes by −0.31% when squeezed and by +0.32% when stretched, so d ln m/d ln V is 0.16.", "A slope of under 1 eV in the volume is within the method's error, so even its sign is unsure.", "The remaining notes are on the crystal's structure and ground state.", "Another structure of this formula, one from the Materials Project in space group P-1, lies 36 meV per atom below the crystal.", "In its magnetic order, a distortion strains the crystal by up to 0.5% and shifts atoms by up to 0.03 Å, which is averaged out in the structure that is given.", "A U works against bonds between atoms of Mo or W, and favours moments in their place. In this crystal, atoms of Mo or W have moments, and their polyhedra share edges or faces. Not all such neighbours really bond. But if these do, their moments, their couplings and the gap may be false, and a form with shorter bonds may be more stable. An oxide may also seem much more stable than it is: of 36 with such moments, the U lowered the energy above the hull in 28, and by over 100 meV per atom in 11."]}, "run_times": {"this_property": ["r²SCAN+U relaxation in a fixed cell, 6 runs (52 atoms, 54 k-points, spin-polarised): from 2.6 min (4 steps) to 7.9 min (6 steps) on 16 vCPUs, summing to 28 min.", "r²SCAN+U single point with band energies, 3 runs (52 atoms, 54 k-points, spin-polarised): from 78 s (bands at 22 k-points) to 4.0 min (bands at 71 k-points) on 16 vCPUs, summing to 7.1 min.", "Together these used 9.2 vCPU-hours."]}}